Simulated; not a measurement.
{"formula": "BaZnAlGe2", "space_group": "I-4m2", "property": "optical response and colour of a metal", "method": {"name": "r²SCAN", "program": "dft", "known_error": "In our tests on 21 metals, its reflectance near 633 nm missed the measured one by 4 percentage points in the median, but by 19 to 28 in copper, TiN and AuAl₂, and in an earlier test by 38 in VN."}, "notes": ["The spectrum is that of independent particles, without local fields or spin–orbit coupling. The free electrons' damping isn't calculated, but taken as 0.1 eV. The transitions between bands are smeared by 0.1 eV, and their lifetimes, which would smooth peaks and dips, are left out.", "A reflectance is a flat surface's at normal incidence, and the colour is that of its mirror reflection in daylight. They and ε are means over polarisations. The film is free-standing and has that mean ε, and the sunlight is AM1.5G. The sphere is far smaller than the wavelength, and a value for a range is a mean over photon energy.", "The lowest plasmon is taken as the first energy at which ε₁ rises through zero with an ε₂ under 2, or under 5 if that zero is sharp. The strongest peak of energy loss can lie far higher. Over 8 eV ε₁ often grazes zero, so the plasmon can be many eV wide, and another zero could have counted. Its energy hasn't been tested against measurement."], "structure": {"cell": {"a": 4.231, "c": 12.809}, "sites": [["Ba", "2a", 0, 0, 0], ["Zn", "2c", 0, 0.5, 0.25], ["Al", "2d", 0, 0.5, 0.75], ["Ge", "4e", 0, 0, 0.3671]], "relaxed_in": "r²SCAN", "starting_structure": "a calculated one from the Alexandria database"}, "values": {"unscreened_plasma_energy_of_free_electrons_eV": 4.04, "least_unscreened_plasma_energy_over_polarisations_eV": 3.86, "polarisation_of_plasmon_and_onset": "along c", "lowest_plasmon_eV": 12.55, "interband_onset_eV": null, "reflectance_percent": {"450 nm": 51, "550 nm": 45, "633 nm": 41, "650 nm": 41}, "permittivity_at_633_nm": {"ε1": 9.5, "ε2": 11}, "interband_ε2": {"0.5 eV": 40, "0.75 eV": 16, "1 eV": 9.7, "1.25 eV": 11, "1.5 eV": 10, "2 eV": 11, "3 eV": 24, "5 eV": 8.3}, "colour_CIELAB": {"L*": 72, "a*": -1, "b*": -7, "C*": 7}, "sunlight_absorbed_by_an_opaque_piece_percent": 51, "daylight_through_a_10_nm_film_percent": 30, "width_of_hyperbolic_range_eV": 0.0, "absorption_of_a_small_sphere_in_water_um2_per_um3": {"400 to 700 nm": 8.9, "700 to 1350 nm": 8.8}, "mean_interband_ε2_from_800_to_2500_nm": 15}, "ground_state": {"method": "r²SCAN", "program": "dft", "energy_above_hull_meV_per_atom": 53, "magnetic_order": "none"}, "notes_on_the_results": {"notes": ["The free electrons' plasma energy is 4.04 eV (3.9 across c and 4.4 along c). The plasmon is given for light polarised along c, where the crystal conducts best. That polarisation's ε₁ first rises through zero at 1.00 eV, but with an ε₂ of 20 that is too damped to count as a plasmon. The lowest zero that is sharp, or has little loss, is the plasmon at 12.55 eV.", "Up to 8 eV, the mean ε₂ of the transitions between bands has a local peak of 24 at 3.0 eV. For light polarised along c, the ε₂ of the transitions between bands is already over 1 at 0.3 eV, the lowest energy that is looked at, so no onset is given. A clear window, in which it stays under 1 just above the plasmon, is looked for only where the plasmon lies under 5 eV.", "At 633 nm, by axis, ε is 13 + 8.4i across c and 3.1 + 17i along c. Depending on the polarisation, it reflects 37% across c and 49% along c, a contrast of 12 points.", "Between 0.5 and 5 eV, a small sphere of it in water absorbs with its most prominent peak at 1.16 eV, where its cross-section for each volume is 14 μm² per μm³ and ε is −2.3 + 6.2i for the polarisation that absorbs most. By 5 eV that cross-section has risen further, to 55. The sphere's plasmon needs ε₁ near −3.5 and a small ε₂.", "From 2.88 eV to 3.31 eV, ε₁ is negative for one polarisation and positive for another, and that is the widest of several such stretches. But to count as hyperbolic it has to be larger in size than ε₂ in both, and no such range is 0.05 eV wide. Within that stretch it comes nearest at 3.10 eV, where ε is 3.1 + 25i across c and −2.7 + 20i along c."]}, "run_times": {"this_property": ["r²SCAN single point with independent-particle optics (5 atoms, 512 k-points, 65 bands, k·p interpolation between the k-points): 49 s on 4 vCPUs (AMD EPYC)."]}}